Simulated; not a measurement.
{"formula": "Ba4BiAsCl2", "space_group": "P2/m", "property": "relaxed structure and formation energy", "method": {"name": "r²SCAN+rVV10", "program": "dft"}, "notes": ["A learned potential took the relaxation's first steps, and DFT finished it. No distortion of lower symmetry was looked for, except any that an order of spins or orbitals brings, so the crystal may be unstable against one.", "The values with spin–orbit coupling rest on a further run, with no atom moved. All the others leave it out.", "The hull is built from a list of measured and predicted phases of these elements, in the same method. Most of those were relaxed by a learned potential and then loosely by DFT, which in a few left the potential's cell as it was.", "Without spin–orbit coupling, which lowers free atoms of Tl, Pb, Bi and Po, the cohesive energy is too high.", "A label such as Ba1 counts that element's sites, in the structure's order.", "The formation energy is relative to bcc Ba, rhombohedral Bi, grey As and Cl₂ molecules.", "Our list of phases has no other structure of this formula, so none was compared.", "Its two gaps alone don't show whether spin–orbit coupling has inverted the bands.", "Without spin–orbit coupling, the gap in r²SCAN+rVV10 of a compound of Pb, Bi or Po can be far wider than the real one, as it is in PbTe and Bi₂Te₃.", "With spin–orbit coupling a gap in r²SCAN+rVV10 is usually too narrow, unless the bands are inverted, so it needn't be nearer the real one than the gap without."], "structure": {"cell": {"a": 7.873, "b": 4.872, "c": 8.469, "beta": 111.07}, "sites": [["Ba", "2m", 0.2402, 0, 0.737], ["Ba", "2n", 0.2443, 0.5, 0.2607], ["Bi", "1a", 0, 0, 0], ["As", "1f", 0, 0.5, 0.5], ["Cl", "1e", 0.5, 0.5, 0], ["Cl", "1g", 0.5, 0, 0.5]], "relaxed_in": "r²SCAN+rVV10", "before_relaxation": {"source": "a calculated one from the Alexandria database", "space_group": "P2/m", "cell": {"a": 8.216, "b": 4.895, "c": 8.533, "beta": 110.38}, "sites": [["Ba", "2m", 0.2326, 0, 0.7344], ["Ba", "2n", 0.2375, 0.5, 0.2598], ["Bi", "1a", 0, 0, 0], ["As", "1f", 0, 0.5, 0.5], ["Cl", "1e", 0.5, 0.5, 0], ["Cl", "1g", 0.5, 0, 0.5]]}}, "values": {"formation_energy_eV_per_atom": -1.92, "energy_above_hull_meV_per_atom": 62, "cohesive_energy_eV_per_atom": 4.06, "band_gap_eV": 0.85, "gap_is_direct": true, "least_direct_gap_eV": 0.85, "density_g_per_cm3": 4.95, "volume_Å3_per_atom": 37.89, "magnetic_order": "none", "formation_energy_with_spin_orbit_eV_per_atom": -1.918, "band_gap_with_spin_orbit_eV": 0.57, "least_direct_gap_with_spin_orbit_eV": 0.58, "dimensions_of_bonding": 3, "is_polar": false, "nearest_neighbours_Å": {"Ba–As": 3.26, "Ba–Cl": 3.34, "Ba–Bi": 3.38}, "neighbours": {"Ba1": "2 As at 3.29 Å, 3 Cl (1 at 3.34 and 2 at 3.44 Å) and 1 Bi at 3.40 Å", "Ba2": "1 As at 3.26 Å, 3 Cl (2 at 3.34 and 1 at 3.48 Å) and 2 Bi at 3.38 Å [BaAsCl₃, with angles of 89, 91, 94 and 179°]", "Bi": "6 Ba (4 at 3.38 and 2 at 3.40 Å) [octahedron, angles 84 to 96°]", "As": "6 Ba (2 at 3.26 and 4 at 3.29 Å)", "Cl1": "6 Ba (4 at 3.44 and 2 at 3.48 Å)", "Cl2": "6 Ba at 3.34 Å"}, "lowest_mixture_of_other_formulas": [{"formula": "Ba2AsCl", "space_group": "R-3m", "share_of_atoms": 0.5, "formation_energy_eV_per_atom": -2.033, "structure_is_by_analogy": true}, {"formula": "Ba5Bi3Cl", "space_group": "P6_3/mcm", "share_of_atoms": 0.375, "formation_energy_eV_per_atom": -1.566, "structure_is_from": "our own calculations"}, {"formula": "BaCl2", "space_group": "Pnma", "share_of_atoms": 0.125, "formation_energy_eV_per_atom": -3.03, "structure_is_from": "the Materials Project"}], "energy_above_that_mixture_meV_per_atom": 62}, "notes_on_the_results": {"notes": ["Through its 2 As and 3 Cl, Ba1 shares edges with 8 Ba, and corners with 9 Ba (Ba–As/Cl–Ba 88 to 180°). Through its 1 As and 3 Cl, Ba2 shares edges with 5 Ba, and corners with 10 Ba (Ba–As/Cl–Ba 88 to 180°). That count leaves out Bi.", "No moments survive from a start with parallel spins.", "The band gap is direct, at Γ. The conduction bands are as low at the zone-boundary point k = (0.5, 0.5, −0.5), to within 0.01 eV. Here k is in the reciprocal axes of the conventional cell."], "on_the_method": {"known_error": "On compounds with a large volume per atom in our tests, it missed measured formation enthalpies by 0.06 eV per atom and volumes by 1.7% on average. Its competing phases and elements may have used any of our builds. Put on one zero, their energies agreed within 0.13 meV per atom in nine of ten, but about one magnetic run in fifty ended in another state."}}, "run_times": {"relaxation_and_ground_state": ["The learned potential PET-MAD, first guess at the structure, which DFT may not use (8 atoms): 8 s on 4 vCPUs (AMD EPYC).", "r²SCAN+rVV10 single point, 2 runs (8 atoms): 18 s (50 k-points) and 20 s (32 k-points, spin-polarised) on 4 vCPUs (Intel Xeon).", "r²SCAN+rVV10 relaxation, 2 runs (8 atoms): 11 s (54 k-points, 7 steps) and 16 s (120 k-points, 4 steps) on 16 vCPUs (Intel Xeon).", "r²SCAN+rVV10 single point with band energies (8 atoms, 80 k-points, bands at 137 k-points): 13 s on 16 vCPUs (Intel Xeon).", "r²SCAN+rVV10 single point with band energies (8 atoms, 80 k-points, bands at 10 k-points): 21 s on 4 vCPUs (Intel Xeon).", "r²SCAN+rVV10+SOC single point with band energies, 2 runs (8 atoms, 50 k-points): 12 s (bands at 13 k-points) and 39 s (with a search for the band edges over many further k-points) on 16 vCPUs (Intel Xeon).", "Together these used 29 vCPU-minutes."]}}